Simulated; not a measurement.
{"formula": "GaVSe3", "space_group": "Pnma", "property": "electric field gradients and quadrupole couplings", "method": {"name": "r²SCAN", "program": "dft", "known_error": "In our tests on 74 crystals, none a known magnet or with a U, 83 quadrupole couplings lay typically 10% from the measured ones, but small ones can be far off, and in four salts with nearly degenerate d orbitals Fe's Mössbauer splittings were mostly 1.6 to 3 times too large."}, "notes": ["The gradients are for atoms at rest. Vzz is the tensor's principal value of largest size. A coupling is the size of eQVzz/h, for the isotope's tabulated quadrupole moment Q (Stone, IAEA, INDC(NDS)-0833, 2021). A site's number counts its element's sites in the structure's order.", "The gradients are those of the magnetic state, whose order, uneven filling of the orbitals or slight distortion can give a site a gradient or an asymmetry that the structure's symmetry forbids. Where it makes a site's atoms differ, the largest is given. An NQR line leaves out the hyperfine field of that order, which would split it.", "The remaining notes are on the crystal's structure and ground state.", "r²SCAN can choose the wrong magnetic order, or give one to a crystal that really has none."], "caution": "The crystal's structure or ground state is in some doubt; see the notes after the results.", "values": {"sites": {"Ga": {"Vzz_1e21_V_per_m2": 1.07, "asymmetry": 0.42, "Vzz_axis": "towards a neighbouring Se", "isotope": "69Ga", "quadrupole_coupling_size_MHz": 4.41, "highest_NQR_line_MHz": 2.27}, "V": {"Vzz_1e21_V_per_m2": -7.01, "asymmetry": 0.24, "isotope": "51V", "quadrupole_coupling_size_MHz": 8.82, "highest_NQR_line_MHz": 1.88}, "Se1": {"Vzz_1e21_V_per_m2": 9.02, "asymmetry": 0.06}, "Se2": {"Vzz_1e21_V_per_m2": -13.7, "asymmetry": 0.6}, "Se3": {"Vzz_1e21_V_per_m2": 14.2, "asymmetry": 0.28}}}, "structure": {"cell": {"a": 10.257, "b": 3.702, "c": 12.777}, "sites": [["Ga", "4c", 0.2307, 0.25, 0.2044], ["V", "4c", 0.4021, 0.25, 0.8866], ["Se", "4c", 0.2699, 0.25, 0.3896], ["Se", "4c", 0.4144, 0.25, 0.6792], ["Se", "4c", 0.4207, 0.25, 0.0922]], "relaxed_in": "r²SCAN", "starting_structure": "a guess, made by putting other elements into another crystal's structure, and relaxing or resizing it with learned potentials"}, "ground_state": {"method": "r²SCAN", "program": "dft", "energy_above_hull_meV_per_atom": 18, "magnetic_order": "antiferromagnetic", "kind_of_order_is_decided_in_this_method": false}, "notes_on_the_results": {"notes": ["By Löwdin's projections, Ga's p orbital along the axis of Vzz holds 0.60 electrons, and the two across it 0.58 each on average. These counts move charge from anions to cations, so they compare only between sites with like neighbours, and to about 0.03 electron. In our tests an imbalance of under 0.2 electron followed the gradient poorly.", "The remaining notes are on the crystal's structure and ground state.", "The magnetic order is undecided, since the lowest states are too close to rank with confidence.", "Calculated moments can open a gap as narrow as this crystal's in one that is really a metal, as r²SCAN's do in TaSe₂, though a real gap may also be wider."]}, "run_times": {"this_property": ["r²SCAN single point with electric field gradients, 2 runs (20 atoms, spin-polarised): 1.9 min (180 k-points) and 3.1 min (400 k-points) on 16 vCPUs (AMD EPYC).", "r²SCAN single point (20 atoms, 180 k-points, spin-polarised): 86 s on 16 vCPUs (AMD EPYC).", "Together these used 1.7 vCPU-hours."]}}